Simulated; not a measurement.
{"material": "V(110) on Ca-ended CaZrO₃(010) (orthorhombic perovskite structure)", "family": "metal films on oxides and halides", "design": {"metal": "V(110)", "substrate": "CaZrO3(010):Ca"}, "interface": "V(110) on Ca-ended CaZrO₃(010) (orthorhombic perovskite structure)", "metal_structure": "bcc", "model": "A clean film on a clean face, at 0 K. It is strained to a common cell with at least six of its atoms to a layer, and never to a smaller one or a multiple of that, even where the two lattices match, so it usually meets the face at many different sites. The work of adhesion is the work to part them, or twice the metal's surface energy if that is less. The contact angle follows from it by the Young–Dupré equation.", "method": "r²SCAN+rVV10 with PAW at 450 eV, in the DFT code. The learned potential PET-MAD searched for the face's reconstruction and the film's placing, and DFT relaxed the lowest that it found, with the ceramic's lower half held and the film's outer layers rigid. There is no dipole correction. Each material's crystal and surface energy, and an insulator's band edges, were calculated once beforehand, and aren't among this design's timed runs.", "check_against_measurements": {"summary": "The work of adhesion was compared with published wetting, mostly read at second hand (Harding 1970, Ogino 1973, Li 1992, Gladkikh 2015, and others). Nearly all is of liquid drops, whose works were divided by 0.78, the median ratio of the liquids' measured tensions to the calculated surface energies. On 46 pairs, changes were 0.73 J/m² off, against 0.84 for predicting none, but changes of substrate alone were no better than predicting none, and Fe, Co and Ni on silica came out about 1 J/m² too low. So the least change is supported only for a change of metal. A single contact angle, fitted to all pairs, does better, at 0.60. Pairs that reacted in the laboratory were left out, though some are allowed here, such as Ti on MgO. The angle was not scored, and the height and the barrier are unchecked. Three pairs that were found later, on Y₂O₃ and BaTiO₃, were missed by 0.4 to 0.6 J/m², and leave those figures nearly as they are. Only 16 of the listed crystals were compared, so the rest are unchecked, as are films of Sb, Bi and compounds.", "properties": {"work of adhesion": {"bar": "missed, with an error in a change of 0.73 J/m² where at most 0.45 was allowed, and 73% of signs right where 80% were needed", "least_change_taken_as_resolved": "0.8 J/m²"}}, "failed": {"a work of adhesion's change between two substrates": "an error in a change of 0.68 J/m², against a bar of 0.45 and 0.60 for predicting no change"}}, "warnings": ["This face's ending names its highest atoms, or an ionic crystal's highest cation, which needn't make up its whole outer plane.", "A barrier below about 1 eV may be no barrier at all, since r²SCAN's Fermi level stops near its own conduction edge, which lies up to 0.8 eV below HSE06's."], "work_of_adhesion_J_per_m2": 1.64, "work_to_part_J_per_m2": 1.64, "work_to_part_before_sides_relax_J_per_m2": 2.9, "work_to_part_by_PET_MAD_J_per_m2": 1.35, "given_back_as_sides_relax_J_per_m2": {"film": 0.54, "ceramic": 0.72}, "contact_angle_degrees": 116, "metal_surface_energy_J_per_m2": 2.92, "ceramic_surface_energy_mean_of_both_faces_J_per_m2": 1.48, "first_layer_above_highest_ceramic_atom_angstrom": 1.29, "first_layer_to_nearest_ceramic_atom": {"V–Ca": {"least_angstrom": 2.86, "mean_angstrom": 3.08, "film_atoms": 15, "film_atoms_near_the_least": 12, "near_means_within_angstrom": 0.35}, "V–O": {"least_angstrom": 1.98, "mean_angstrom": 2.74, "film_atoms": 15, "film_atoms_near_the_least": 8, "near_means_within_angstrom": 0.35}, "V–Zr": {"least_angstrom": 3.98, "mean_angstrom": 4.64, "film_atoms": 15, "film_atoms_near_the_least": 6, "near_means_within_angstrom": 0.35}}, "in_the_top_angstrom_of_a_cell_of_the_bare_face": "2 O and 2 Ca", "area_angstrom2": 96.1, "film_principal_strains": [0.0355, -0.0122], "angle_as_laid_between_film_shortest_in_plane_bond_and_face_shortest_repeat_degrees": 8.4, "k_mesh": [3, 2, 1], "electron_barrier_with_HSE06_edges_eV": 0.77, "ceramic_HSE06_gap_on_its_mesh_eV": 5.66, "barrier_range_over_the_middle_atoms_eV": 1.03, "barrier_definition": "The bulk's HSE06 conduction edge, lined up on the electrostatic potential at the slab's middle atoms, less the slab's r²SCAN+rVV10 Fermi level. The range is the span of those atoms' line-ups. That span is between single sites of a thin, relaxed slab, and isn't the mean's error. In 173 test designs the innermost atoms alone moved the mean by at most about 0.25 eV.", "bulk_HSE06_and_r2SCAN_edges_seconds_on_16_CPUs": 69, "crystals": ["CaZrO₃ is indexed in Pnma, with a = 5.755 Å, b = 7.991 Å, c = 5.565 Å, as DFT relaxed it. It started from the Crystallography Open Database's entry 1532747, which PET-MAD relaxed first."], "structure_relaxed_by_PET_MAD": {"cell_angstrom": [[5.565, 5.755, 0.0], [-11.13, 5.755, 0.0], [0.0, 0.0, 34.136]], "elements": ["Ca", "Ca", "Ca", "Ca", "Ca", "Ca", "O", "O", "O", "O", "O", "O", "O", "O", "O", "O", "O", "O", "Zr", "Zr", "Zr", "Zr", "Zr", "Zr", "O", "O", "O", "O", "O", "O", "Ca", "Ca", "Ca", "Ca", "Ca", "Ca", "O", "O", "O", "O", "O", "O", "O", "O", "O", "O", "O", "O", "Zr", "Zr", "Zr", "Zr", "Zr", "Zr", "O", "O", "O", "O", "O", "O", "Ca", "Ca", "Ca", "Ca", "Ca", "Ca", "O", "O", "O", "O", "O", "O", "O", "O", "O", "O", "O", "O", "Zr", "Zr", "Zr", "Zr", "Zr", "Zr", "O", "O", "O", "O", "O", "O", "Ca", "Ca", "Ca", "Ca", "Ca", "Ca", "O", "O", "O", "O", "O", "O", "O", "O", "O", "O", "O", "O", "Zr", "Zr", "Zr", "Zr", "Zr", "Zr", "O", "O", "O", "O", "O", "O", "V", "V", "V", "V", "V", "V", "V", "V", "V", "V", "V", "V", "V", "V", "V", "V", "V", "V", "V", "V", "V", "V", "V", "V", "V", "V", "V", "V", "V", "V", "V", "V", "V", "V", "V", "V", "V", "V", "V", "V", "V", "V", "V", "V", "V", "V", "V", "V", "V", "V", "V", "V", "V", "V", "V", "V", "V", "V", "V", "V"], "positions_angstrom": [[-2.747, 5.373, 19.764], [-8.413, 5.486, 19.753], [2.705, 5.516, 19.689], [0.202, 8.21, 19.768], [-5.591, 8.478, 19.749], [0.138, 2.6, 19.682], [-2.162, 2.972, 19.889], [-1.504, 9.232, 21.026], [-7.878, 8.98, 19.901], [-0.591, 0.3, 19.88], [-0.432, 5.821, 19.915], [-6.251, 6.216, 20.049], [1.662, 6.956, 18.237], [-3.889, 7.012, 18.501], [-9.435, 6.954, 18.295], [-4.41, 4.106, 18.42], [-4.365, 9.864, 18.415], [1.109, 4.063, 18.178], [-2.73, 2.886, 17.888], [-2.859, 8.614, 17.748], [2.815, 2.905, 17.882], [-5.59, 5.793, 18.083], [-5.567, 11.544, 17.888], [-0.027, 5.751, 17.858], [-1.768, 4.708, 17.458], [-7.295, 4.635, 17.678], [3.885, 4.66, 17.429], [-1.03, 1.794, 17.407], [-1.07, 7.609, 17.648], [-6.592, 7.555, 17.483], [2.814, 6.061, 15.838], [-2.823, 5.949, 15.76], [-8.258, 6.07, 15.912], [0.012, 3.172, 15.812], [-5.584, 3.184, 15.899], [-5.689, 8.949, 15.793], [-3.35, 2.68, 15.88], [-3.408, 8.355, 15.899], [2.252, 2.626, 15.87], [-5.073, 5.525, 15.964], [-10.508, 5.495, 15.889], [0.55, 5.554, 15.866], [-1.09, 1.709, 14.345], [-1.103, 7.482, 14.381], [-6.661, 7.465, 14.323], [-1.689, 4.592, 14.312], [-7.275, 4.577, 14.394], [3.888, 4.586, 14.349], [-5.596, 5.736, 13.885], [-11.13, 5.75, 13.861], [-0.018, 5.759, 13.852], [-2.767, 2.859, 13.85], [-2.756, 8.619, 13.822], [2.789, 2.864, 13.84], [-4.496, 3.997, 13.494], [-4.48, 9.733, 13.47], [1.074, 3.999, 13.484], [1.703, 6.875, 13.462], [-3.848, 6.846, 13.522], [-9.43, 6.879, 13.447], [-2.859, 5.455, 11.866], [-8.423, 5.455, 11.866], [2.706, 5.455, 11.866], [0.076, 8.333, 11.866], [-5.488, 8.333, 11.866], [0.076, 2.578, 11.866], [-2.178, 3.12, 11.866], [-2.177, 8.875, 11.866], [-7.742, 8.875, 11.866], [4.96, 5.998, 11.866], [-0.605, 5.998, 11.866], [-6.17, 5.998, 11.866], [1.654, 6.937, 10.366], [-3.911, 6.937, 10.366], [-9.476, 6.937, 10.366], [-4.437, 4.059, 10.365], [-4.437, 9.814, 10.365], [1.128, 4.059, 10.365], [-2.78, 2.863, 9.888], [-2.78, 8.618, 9.888], [-8.345, 8.618, 9.888], [-5.567, 5.741, 9.888], [-5.567, 11.496, 9.888], [-0.002, 5.741, 9.888], [-1.666, 4.584, 9.385], [-7.23, 4.584, 9.385], [3.899, 4.584, 9.385], [-1.117, 1.706, 9.384], [-1.117, 7.461, 9.384], [-6.682, 7.461, 9.384], [2.939, 6.009, 7.749], [-2.625, 6.009, 7.749], [-8.19, 6.009, 7.749], [-0.157, 3.131, 7.749], [-5.721, 3.131, 7.749], [-5.721, 8.887, 7.749], [-3.417, 2.656, 7.872], [-3.417, 8.412, 7.872], [2.148, 2.656, 7.872], [-4.93, 5.534, 7.872], [-10.495, 5.534, 7.872], [0.634, 5.534, 7.872], [-1.201, 1.574, 6.319], [-1.201, 7.33, 6.319], [-6.766, 7.33, 6.319], [-1.581, 4.452, 6.319], [-7.146, 4.452, 6.319], [3.983, 4.452, 6.319], [-5.436, 5.768, 5.963], [-11.0, 5.768, 5.963], [0.129, 5.768, 5.963], [-2.911, 2.89, 5.963], [-2.911, 8.645, 5.963], [2.654, 2.89, 5.963], [-4.491, 3.999, 5.5], [-4.492, 9.754, 5.5], [1.073, 3.999, 5.5], [1.71, 6.876, 5.5], [-3.855, 6.876, 5.5], [-9.42, 6.876, 5.5], [2.65, 10.632, 22.62], [-1.114, 12.503, 22.08], [-0.159, 10.241, 22.207], [1.072, 7.929, 22.589], [-5.057, 14.665, 22.513], [-3.761, 12.31, 22.485], [-2.858, 9.847, 22.407], [-1.605, 7.693, 22.293], [-5.859, 17.121, 21.848], [-7.659, 14.142, 21.822], [-6.215, 11.918, 21.832], [-5.455, 9.538, 22.562], [1.408, 12.949, 22.51], [-8.762, 11.406, 22.54], [-2.452, 14.676, 21.839], [3.279, 12.05, 24.422], [-0.504, 13.884, 24.378], [0.632, 11.609, 24.369], [1.77, 9.322, 24.424], [-4.148, 15.86, 24.391], [-3.078, 13.559, 24.358], [-1.947, 11.239, 24.342], [-0.858, 8.949, 24.377], [0.302, 6.628, 24.392], [-6.736, 15.481, 24.345], [-5.669, 13.177, 24.342], [-4.566, 10.898, 24.414], [-3.469, 8.557, 24.421], [-8.199, 12.806, 24.388], [-7.141, 10.466, 24.344], [2.5, 10.673, 26.532], [-1.21, 12.592, 26.532], [-0.097, 10.289, 26.532], [1.016, 7.987, 26.532], [-4.92, 14.51, 26.532], [-3.807, 12.208, 26.532], [-2.694, 9.906, 26.532], [-1.581, 7.604, 26.532], [-6.033, 16.812, 26.532], [-7.516, 14.126, 26.532], [-6.404, 11.824, 26.532], [-5.291, 9.522, 26.532], [1.387, 12.975, 26.532], [-9.0, 11.44, 26.532], [-2.323, 14.894, 26.532], [3.242, 12.016, 28.636], [-0.468, 13.934, 28.636], [0.645, 11.632, 28.636], [1.758, 9.33, 28.636], [-4.178, 15.853, 28.636], [-3.065, 13.551, 28.636], [-1.952, 11.249, 28.636], [-0.839, 8.947, 28.636], [0.274, 6.644, 28.636], [-6.775, 15.469, 28.636], [-5.662, 13.167, 28.636], [-4.549, 10.865, 28.636], [-3.436, 8.563, 28.636], [-8.258, 12.783, 28.636], [-7.146, 10.481, 28.636]]}, "structure_relaxed_by_DFT": {"cell_angstrom": [[5.565, 5.755, 0.0], [-11.13, 5.755, 0.0], [0.0, 0.0, 34.136]], "elements": ["Ca", "Ca", "Ca", "Ca", "Ca", "Ca", "O", "O", "O", "O", "O", "O", "O", "O", "O", "O", "O", "O", "Zr", "Zr", "Zr", "Zr", "Zr", "Zr", "O", "O", "O", "O", "O", "O", "Ca", "Ca", "Ca", "Ca", "Ca", "Ca", "O", "O", "O", "O", "O", "O", "O", "O", "O", "O", "O", "O", "Zr", "Zr", "Zr", "Zr", "Zr", "Zr", "O", "O", "O", "O", "O", "O", "Ca", "Ca", "Ca", "Ca", "Ca", "Ca", "O", "O", "O", "O", "O", "O", "O", "O", "O", "O", "O", "O", "Zr", "Zr", "Zr", "Zr", "Zr", "Zr", "O", "O", "O", "O", "O", "O", "Ca", "Ca", "Ca", "Ca", "Ca", "Ca", "O", "O", "O", "O", "O", "O", "O", "O", "O", "O", "O", "O", "Zr", "Zr", "Zr", "Zr", "Zr", "Zr", "O", "O", "O", "O", "O", "O", "V", "V", "V", "V", "V", "V", "V", "V", "V", "V", "V", "V", "V", "V", "V", "V", "V", "V", "V", "V", "V", "V", "V", "V", "V", "V", "V", "V", "V", "V", "V", "V", "V", "V", "V", "V", "V", "V", "V", "V", "V", "V", "V", "V", "V", "V", "V", "V", "V", "V", "V", "V", "V", "V", "V", "V", "V", "V", "V", "V"], "positions_angstrom": [[-2.734, 5.337, 19.763], [-8.373, 5.45, 19.73], [2.736, 5.507, 19.655], [0.139, 8.214, 19.724], [-5.59, 8.438, 19.729], [0.153, 2.594, 19.658], [-2.136, 2.955, 19.849], [-1.529, 9.284, 20.971], [-7.878, 8.963, 19.865], [-0.583, 0.297, 19.836], [-0.426, 5.811, 19.87], [-6.228, 6.192, 19.981], [1.681, 6.929, 18.195], [-3.86, 6.962, 18.461], [-9.406, 6.92, 18.264], [-4.412, 4.071, 18.378], [-4.366, 9.836, 18.398], [1.106, 4.028, 18.132], [-2.722, 2.866, 17.883], [-2.866, 8.595, 17.736], [2.824, 2.885, 17.875], [-5.572, 5.773, 18.075], [-5.553, 11.53, 17.888], [-0.018, 5.734, 17.854], [-1.74, 4.668, 17.411], [-7.268, 4.594, 17.639], [3.912, 4.628, 17.398], [-1.036, 1.76, 17.363], [-1.083, 7.575, 17.604], [-6.592, 7.528, 17.44], [2.84, 6.065, 15.86], [-2.805, 5.945, 15.78], [-8.232, 6.069, 15.937], [0.0, 3.18, 15.831], [-5.59, 3.189, 15.928], [-5.707, 8.954, 15.8], [-3.358, 2.677, 15.856], [-3.424, 8.348, 15.881], [2.244, 2.618, 15.846], [-5.058, 5.523, 15.931], [-10.483, 5.486, 15.863], [0.577, 5.547, 15.84], [-1.085, 1.722, 14.327], [-1.1, 7.495, 14.373], [-6.654, 7.479, 14.299], [-1.692, 4.607, 14.292], [-7.277, 4.589, 14.381], [3.889, 4.599, 14.332], [-5.585, 5.739, 13.897], [-11.115, 5.757, 13.877], [-0.006, 5.764, 13.865], [-2.775, 2.864, 13.862], [-2.763, 8.624, 13.836], [2.779, 2.868, 13.851], [-4.484, 4.016, 13.446], [-4.468, 9.751, 13.427], [1.083, 4.015, 13.442], [1.69, 6.896, 13.412], [-3.854, 6.864, 13.483], [-9.442, 6.899, 13.395], [-2.859, 5.455, 11.866], [-8.423, 5.455, 11.866], [2.706, 5.455, 11.866], [0.076, 8.333, 11.866], [-5.488, 8.333, 11.866], [0.076, 2.578, 11.866], [-2.178, 3.12, 11.866], [-2.177, 8.875, 11.866], [-7.742, 8.875, 11.866], [4.96, 5.998, 11.866], [-0.605, 5.998, 11.866], [-6.17, 5.998, 11.866], [1.654, 6.937, 10.366], [-3.911, 6.937, 10.366], [-9.476, 6.937, 10.366], [-4.437, 4.059, 10.365], [-4.437, 9.814, 10.365], [1.128, 4.059, 10.365], [-2.78, 2.863, 9.888], [-2.78, 8.618, 9.888], [-8.345, 8.618, 9.888], [-5.567, 5.741, 9.888], [-5.567, 11.496, 9.888], [-0.002, 5.741, 9.888], [-1.666, 4.584, 9.385], [-7.23, 4.584, 9.385], [3.899, 4.584, 9.385], [-1.117, 1.706, 9.384], [-1.117, 7.461, 9.384], [-6.682, 7.461, 9.384], [2.939, 6.009, 7.749], [-2.625, 6.009, 7.749], [-8.19, 6.009, 7.749], [-0.157, 3.131, 7.749], [-5.721, 3.131, 7.749], [-5.721, 8.887, 7.749], [-3.417, 2.656, 7.872], [-3.417, 8.412, 7.872], [2.148, 2.656, 7.872], [-4.93, 5.534, 7.872], [-10.495, 5.534, 7.872], [0.634, 5.534, 7.872], [-1.201, 1.574, 6.319], [-1.201, 7.33, 6.319], [-6.766, 7.33, 6.319], [-1.581, 4.452, 6.319], [-7.146, 4.452, 6.319], [3.983, 4.452, 6.319], [-5.436, 5.768, 5.963], [-11.0, 5.768, 5.963], [0.129, 5.768, 5.963], [-2.911, 2.89, 5.963], [-2.911, 8.645, 5.963], [2.654, 2.89, 5.963], [-4.491, 3.999, 5.5], [-4.492, 9.754, 5.5], [1.073, 3.999, 5.5], [1.71, 6.876, 5.5], [-3.855, 6.876, 5.5], [-9.42, 6.876, 5.5], [2.673, 10.657, 22.587], [-1.175, 12.535, 22.122], [-0.191, 10.249, 22.18], [1.064, 7.949, 22.551], [-5.109, 14.642, 22.485], [-3.783, 12.301, 22.476], [-2.885, 9.897, 22.37], [-1.6, 7.726, 22.266], [-5.83, 17.142, 21.835], [-7.628, 14.111, 21.806], [-6.248, 11.93, 21.835], [-5.46, 9.497, 22.53], [1.414, 12.938, 22.47], [-8.757, 11.39, 22.491], [-2.446, 14.659, 21.838], [3.266, 12.079, 24.37], [-0.533, 13.906, 24.342], [0.594, 11.623, 24.3], [1.761, 9.345, 24.376], [-4.165, 15.873, 24.368], [-3.094, 13.571, 24.34], [-1.985, 11.268, 24.308], [-0.855, 8.969, 24.314], [0.292, 6.648, 24.348], [-6.747, 15.498, 24.283], [-5.678, 13.204, 24.326], [-4.59, 10.917, 24.374], [-3.478, 8.576, 24.345], [-8.226, 12.812, 24.338], [-7.163, 10.483, 24.278], [2.487, 10.693, 26.407], [-1.223, 12.611, 26.407], [-0.11, 10.309, 26.407], [1.003, 8.007, 26.407], [-4.932, 14.53, 26.407], [-3.82, 12.228, 26.407], [-2.706, 9.925, 26.407], [-1.594, 7.623, 26.407], [-6.045, 16.832, 26.407], [-7.529, 14.146, 26.407], [-6.416, 11.844, 26.407], [-5.303, 9.542, 26.407], [1.374, 12.995, 26.407], [-9.013, 11.46, 26.407], [-2.336, 14.913, 26.407], [3.229, 12.036, 28.511], [-0.481, 13.954, 28.511], [0.632, 11.652, 28.511], [1.745, 9.35, 28.511], [-4.19, 15.872, 28.511], [-3.078, 13.57, 28.511], [-1.965, 11.268, 28.511], [-0.852, 8.966, 28.511], [0.261, 6.664, 28.511], [-6.787, 15.489, 28.511], [-5.674, 13.187, 28.511], [-4.562, 10.885, 28.511], [-3.448, 8.582, 28.511], [-8.271, 12.803, 28.511], [-7.158, 10.501, 28.511]]}, "notes_on_the_results": {"warnings": ["The ceramic's top, from which the height is taken, is at its highest O, and 1.14 Å above the bare face's. Of the atoms in its outer 1 Å, 2 of 6 O have risen by 0.15 to 1.14 Å. The rest have kept their heights within 0.1 Å."]}, "run_times": ["search of a film's placings with PET-MAD (180 atoms): 241 s on 16 vCPUs (AMD EPYC).", "r²SCAN+rVV10 relaxation of a slab, 5 runs (60 to 180 atoms): 60 to 1,162 s each on 16 vCPUs (AMD EPYC, Intel Xeon).", "r²SCAN+rVV10 levels of a slab (180 atoms): 138 s on 16 vCPUs (Intel Xeon)."]}